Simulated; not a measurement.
{"formula": "TbMnO3", "space_group": "Pnma", "property": "the optical frequencies, with the atoms that move in each", "method": {"name": "lattice dynamics at Γ, starting from the crystal as relaxed in optB86b-vdW", "program": "VASP 6.6.1", "run_in": "optB86b-vdW", "as_run": ["VASP calculated the vibrations at Γ from displacements in optB86b-vdW, for the relaxed crystal, in its magnetic order and averaged over that order's domains."], "in_general": "The harmonic frequencies at the zone centre of the primitive cell are calculated in the ground state's own method and magnetic order, for a metal or an insulator. They leave out the longitudinal shift, anharmonicity and the rest of the zone, so they can't show that a crystal is stable. Against 15 or more crystals' measurements, r²SCAN's and HSE06's highest frequency was typically 2 or 3% off, more if soft. Our DFT code gives the force constants, or VASP the forces on displaced atoms, from which our own scripts take them. The scripts impose the crystal's symmetry and the acoustic sum rule, and find the modes.", "caveats": ["Our PAW files hold the 4f electrons of Tb in the core, as those of a trivalent ion, so its 4f moments and levels are left out unless a method treats that shell by name."]}, "notes": ["VASP calculated the vibrations at Γ from displacements in optB86b-vdW, for the relaxed crystal, in its magnetic order and averaged over that order's domains."], "values": {"lowest_optical_vibration_at_Γ_in_cm⁻¹": 82, "highest_vibration_at_Γ_without_the_longitudinal_shift_in_cm⁻¹": 629}, "structure": {"cell": {"a": 5.856, "b": 7.35, "c": 5.242}, "sites": [["Tb", "4c", 0.0863, 0.25, 0.4797], ["Mn", "4a", 0, 0, 0], ["O", "4c", 0.4678, 0.25, 0.6082], ["O", "8d", 0.1748, 0.5521, 0.7004]], "relaxed_in": "optB86b-vdW", "starting_structure": "a measured one from the Crystallography Open Database"}, "notes_on_the_results": {"notes": ["Optical vibrations at Γ in cm⁻¹, each with the element that has the largest share of its kinetic energy: 82 (82% Tb), 95 (77% Tb), 111 (98% Tb), 112 (73% Tb), 113 (96% Tb), 138 (99% Tb), 138 (96% Tb), 157 (94% Tb), 164 (99% Tb), 166 (63% Mn), 170 (62% Mn), 182 (38% Mn), 184 (56% Mn), 192 (76% Mn), 199 (59% Mn), 214 (68% Mn), 249 (67% Mn), 252 (48% Mn), 265 (66% Mn), 275 (52% O), 279 (96% O), 283 (99% O), 298 (59% O), 303 (99% O), 312 (99% O), 315 (74% O), 317 (93% O), 319 (81% O), 326 (59% O), 327 (99% O), 328 (99% O), 347 (97% O), 347 (54% O), 366 (97% O), 375 (77% O), 379 (77% Mn), 382 (100% O), 389 (87% O), 433 (100% O), 444 (100% O), 455 (100% O), 457 (86% O), 457 (100% O), 488 (81% O), 495 (84% O), 495 (100% O), 502 (99% O), 509 (71% O), 509 (78% O), 510 (98% O), 537 (77% O), 547 (80% O), 549 (100% O), 568 (87% O), 575 (100% O), 578 (88% O), 629 (99% O). In a polar crystal these are the transverse frequencies.", "Each element's frequency in cm⁻¹, if one of its atoms moved in every primitive cell, all in step, with the other atoms held, as a root mean square over sites and directions: Tb 146, Mn 300 and O 421. The root mean square of all the frequencies at Γ, with the three acoustic ones as zero, is 359 cm⁻¹."]}, "run_times": {"this_calculation": ["VASP, optB86b-vdW forces in one displaced cell for Γ phonons, 34 runs (40 atoms, 96 k-points, spin-polarised): 33 min to 1.7 h each on 16 vCPUs, summing to 32 h."]}}